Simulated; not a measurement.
{"material": "YCu₂ on InGaP₂(001)", "family": "metallic compounds on III–V and II–VI semiconductors", "design": {"semiconductor": "InGaP2", "face": "(001)", "contact": "YCu2"}, "name": "YCu₂ on InGaP₂(001)", "semiconductor": "InGaP2", "semiconductor_face": "(001)", "contact": "YCu2", "contact_structure": "relaxed from COD 2310298", "contact_space_group": "Imma", "spin": "none, so any magnetic order is left out", "terminating_element": null, "segregated_element": null, "method": "Periodic cells of alternating semiconductor and contact, each with two interfaces and its own orientation of the contact, which takes the strain. The learned potential PET-MAD chose each cell's endings and arrangement. Our DFT code then relaxed all but the semiconductor's middle in r²SCAN (with that build's own PAW datasets, at 480 eV). That build's own runs of the bulk crystals set its energies and levels against tables of the crystals' lattices, energies of formation and HSE06 band edges. Those tables and the comparison with measurements were made beforehand, with older builds of our DFT code. A barrier joins r²SCAN's Fermi level to the bulk's HSE06 band edges through the electrostatic potential in that middle, with spin–orbit coupling in the valence edge. It and the interface energy are means of the cell's two interfaces. The interface energy is against the bulk semiconductor and the strained contact, whose strain energy is the learned potential's, at the chemical potentials given, which are in the middle of any range that is left free, and against the pure element for any added atoms. That with no reservoir has each cell at the potentials that favour it least, of those that the two crystals allow with the difference between the two mixed elements held as given. A relaxation has settled once its forces are under 0.12 eV/Å and the next step promises under 0.03 eV, or once they are under 0.35 eV/Å and two steps have gained under 0.03 eV.", "check_against_measurements": {"summary": "This method failed its comparison with measurements on such contacts. Against 47 published barriers of cleanly laid contacts on III–V crystals, nearly all pure metals and two on an antimony-covered face, it was 0.30 eV off (root mean square), and 0.19 eV too low on average. The difference between two contacts on one crystal was 0.22 eV off, which is worse than the 0.17 eV of predicting none, though the difference between two semiconductors under one metal did beat that. These compounds, the ordered alloys and interface energies are unchecked. So these values are this method's, and aren't known to be a real contact's.", "properties": {}}, "notes": ["every interface is clean and at 0 K; the search lets the outer 3 to 4 Å of each crystal mix, which for a reactive metal can take up most or all of the contact, as that may be only 11 Å thick", "the search is short and can miss the lowest arrangement, and the barriers have no image lowering or band bending", "the k-mesh is shifted to leave out the zone's centre, so states at a band's very edge aren't sampled; a negative barrier means that the Fermi level lies in the band, and its size is rough", "VASP supplied the band edges' small steps from the k-mesh to the true extrema, and the spin–orbit shift", "the two mixed elements' chemical potentials differ as the energies of formation of InP and GaP do, or as nearly as the contact allows", "InGaP₂ is an ordered crystal, which stands for the alloy with equal parts"], "caution": "Some of these results are doubtful; see the notes after them.", "electron_barrier_eV": 0.32, "hole_barrier_eV": 1.41, "hse06_band_gap_eV": 1.73, "interface_energy_J_per_m2": -1.31, "interface_energy_with_no_reservoir_J_per_m2": -0.85, "values_are": "means over the cells", "cells_without_a_result": 0, "barrier_standard_error_eV": 0.26, "barrier_standard_error_is": "from the difference between a cell's two interfaces", "chemical_potentials_against_the_elements_eV": {"In": -0.35, "Ga": -0.64, "P": -0.35, "Y": -0.39, "Cu": -0.19}, "cells": [{"contact_face": "(011)", "contact_strains_percent": [4.7, -4.2], "area_angstrom2": 64.1, "formula": "Cu34Ga16In15P37Y21", "electron_barrier_eV": 0.32, "hole_barrier_eV": 1.41, "interface_energy_J_per_m2": -1.31, "rough_electron_barriers_at_the_semiconductors_upper_and_lower_faces_from_the_field_in_its_middle_eV": [0.06, 0.58], "k_mesh": [6, 2, 1], "largest_force_eV_per_angstrom": 0.074, "relaxation_settled": true, "thickest_mixed_layer_angstrom": 5.2, "contact_atoms": 55, "contact_atoms_over_3.6_angstrom_from_the_semiconductors": 22, "structure_from_the_learned_potential": {"lattice_angstrom": [[4.002, 4.002, 0.0], [-8.004, 8.004, 0.0], [-2.943, -1.306, 39.103]], "species": ["Cu", "Cu", "Cu", "Y", "Y", "Y", "Cu", "P", "Cu", "Cu", "Cu", "Cu", "Cu", "Y", "P", "Y", "P", "P", "Y", "In", "In", "In", "Y", "P", "P", "P", "P", "Ga", "Ga", "Ga", "Ga", "P", "P", "P", "P", "In", "In", "In", "In", "P", "P", "P", "P", "Ga", "Ga", "Ga", "Ga", "P", "P", "P", "P", "In", "In", "In", "In", "P", "P", "P", "P", "Ga", "Ga", "Ga", "Ga", "P", "P", "P", "P", "In", "In", "In", "In", "P", "P", "P", "P", "Ga", "Ga", "Ga", "Ga", "Y", "Y", "Y", "P", "P", "P", "P", "Y", "Cu", "Cu", "Cu", "Y", "Cu", "Cu", "Cu", "P", "Cu", "Cu", "Cu", "Cu", "Cu", "Cu", "Cu", "Y", "Y", "Y", "Y", "Y", "Y", "Cu", "Cu", "Cu", "Cu", "Cu", "Cu", "Cu", "Cu", "Cu", "Cu", "Cu", "Cu", "Y", "Y", "Y"], "cartesian_positions_angstrom": [[-0.233, 3.238, -15.313], [-3.949, 4.806, -15.009], [-3.656, 10.517, -14.92], [2.189, 4.744, -15.31], [-4.79, 7.514, -14.52], [-1.213, 6.034, -14.734], [0.748, 0.938, -14.54], [-2.462, 3.239, -14.318], [-2.14, 8.807, -13.998], [-2.471, 12.71, -11.992], [-5.677, 10.375, -13.692], [1.249, 5.657, -12.546], [-2.704, 7.11, -12.304], [-0.202, 2.979, -12.44], [3.329, 4.204, -12.774], [0.138, 8.322, -11.944], [-1.091, 5.51, -11.978], [-5.02, 6.948, -11.748], [-3.636, 9.712, -11.684], [1.828, 5.768, -9.993], [-1.985, 6.914, -9.732], [1.81, 2.833, -10.003], [-5.917, 7.769, -9.161], [-4.008, 9.964, -8.61], [-0.071, 1.932, -8.409], [-4.01, 5.976, -8.378], [-0.035, 6.076, -8.286], [0.096, 8.039, -6.994], [-3.856, 7.929, -6.979], [-0.151, -0.042, -7.046], [-0.059, 3.99, -7.087], [-1.93, 8.031, -5.692], [-6.013, 7.995, -5.796], [1.934, 3.981, -5.729], [-1.964, 4.002, -5.677], [-2.001, 6.003, -4.164], [-6.003, 6.003, -4.164], [2.001, 2.001, -4.164], [2.001, 6.003, -4.164], [0.0, 6.003, -2.616], [-4.002, 6.003, -2.616], [-4.002, 10.005, -2.616], [0.0, 2.001, -2.616], [0.0, 8.004, -1.308], [-4.002, 8.004, -1.308], [0.0, 0.0, -1.308], [0.0, 4.002, -1.308], [-2.001, 8.004, -0.0], [-6.003, 8.004, -0.0], [2.001, 4.002, -0.0], [-2.001, 4.002, -0.0], [-2.001, 6.003, 1.549], [-6.003, 6.003, 1.549], [2.001, 2.001, 1.549], [2.001, 6.003, 1.549], [0.0, 6.003, 3.098], [-4.002, 6.003, 3.098], [-4.002, 10.005, 3.098], [0.0, 2.001, 3.098], [0.0, 8.004, 4.406], [-4.002, 8.004, 4.406], [0.0, 0.0, 4.406], [0.0, 4.002, 4.406], [-1.996, 7.971, 5.699], [-6.008, 8.026, 5.754], [2.0, 3.979, 5.698], [-2.0, 4.005, 5.762], [-2.031, 9.958, 7.2], [1.995, 5.945, 7.23], [1.983, 2.05, 7.301], [-1.977, 6.034, 7.296], [-4.058, 6.052, 8.81], [-3.966, 10.035, 8.898], [-0.066, 2.04, 8.896], [0.062, 5.999, 8.938], [-4.726, 8.028, 9.979], [-7.377, 8.076, 10.036], [-3.404, 4.136, 10.016], [-0.818, 4.028, 10.078], [1.624, 5.712, 11.563], [-2.112, 9.744, 11.84], [-5.911, 9.794, 12.383], [-4.036, 7.679, 12.251], [-0.214, 7.763, 12.241], [3.849, 3.931, 12.348], [-0.148, 3.664, 12.374], [-2.156, 5.71, 12.962], [-3.19, 2.975, 14.187], [-5.383, 7.218, 14.256], [-3.166, 8.496, 14.311], [-0.602, 1.832, 14.551], [-3.902, 10.882, 14.564], [-4.641, 4.915, 14.514], [0.168, 4.654, 14.601], [-5.667, 9.323, 15.065], [-1.342, 6.771, 15.421], [1.946, 3.465, 15.948], [-2.201, 9.852, 16.125], [-2.167, 4.526, 15.848], [-0.342, 3.253, 17.015], [-4.458, 9.922, 17.008], [-4.447, 4.445, 17.008], [0.87, 5.906, 17.026], [-7.177, 8.471, 17.248], [-3.627, 7.196, 16.905], [1.902, 3.187, 19.096], [-2.148, 9.758, 19.185], [-2.197, 4.558, 18.986], [-0.914, 1.981, 19.162], [-4.918, 8.652, 19.163], [-0.94, 7.228, 19.086], [0.733, 5.681, 19.961], [-7.178, 8.499, 20.126], [-3.297, 7.07, 19.908], [-0.247, 3.648, 20.979], [-4.135, 10.328, 21.157], [-4.155, 5.08, 21.194], [-2.618, 3.325, 21.722], [1.488, 2.253, 22.023], [-2.401, 8.991, 22.187], [-1.396, 6.328, 21.87], [2.775, 4.765, 22.037], [-5.165, 7.731, 22.133]]}, "structure_relaxed_in_r2scan": {"lattice_angstrom": [[4.002, 4.002, 0.0], [-8.004, 8.004, 0.0], [-2.877, -1.351, 39.097]], "species": ["Cu", "Cu", "Cu", "Y", "Y", "Y", "Cu", "P", "Cu", "Cu", "Cu", "Cu", "Cu", "Y", "P", "Y", "P", "P", "Y", "In", "In", "In", "Y", "P", "P", "P", "P", "Ga", "Ga", "Ga", "Ga", "P", "P", "P", "P", "In", "In", "In", "In", "P", "P", "P", "P", "Ga", "Ga", "Ga", "Ga", "P", "P", "P", "P", "In", "In", "In", "In", "P", "P", "P", "P", "Ga", "Ga", "Ga", "Ga", "P", "P", "P", "P", "In", "In", "In", "In", "P", "P", "P", "P", "Ga", "Ga", "Ga", "Ga", "Y", "Y", "Y", "P", "P", "P", "P", "Y", "Cu", "Cu", "Cu", "Y", "Cu", "Cu", "Cu", "P", "Cu", "Cu", "Cu", "Cu", "Cu", "Cu", "Cu", "Y", "Y", "Y", "Y", "Y", "Y", "Cu", "Cu", "Cu", "Cu", "Cu", "Cu", "Cu", "Cu", "Cu", "Cu", "Cu", "Cu", "Y", "Y", "Y"], "cartesian_positions_angstrom": [[-0.265, 3.248, -15.341], [-3.982, 4.795, -15.044], [-3.667, 10.554, -14.845], [2.192, 4.731, -15.27], [-4.8, 7.528, -14.512], [-1.201, 6.026, -14.719], [0.8, 1.005, -14.566], [-2.486, 3.236, -14.327], [-2.152, 8.809, -13.995], [-2.465, 12.686, -11.984], [-5.674, 10.392, -13.566], [1.174, 5.615, -12.548], [-2.72, 7.096, -12.318], [-0.291, 2.946, -12.472], [3.408, 4.203, -12.815], [0.067, 8.309, -11.991], [-1.128, 5.477, -11.976], [-5.012, 6.915, -11.712], [-3.633, 9.678, -11.664], [1.837, 5.749, -9.995], [-1.995, 6.957, -9.734], [1.811, 2.813, -10.032], [-5.919, 7.736, -9.164], [-4.018, 9.968, -8.611], [-0.058, 1.939, -8.39], [-3.991, 5.986, -8.345], [-0.038, 6.059, -8.287], [0.101, 8.026, -7.007], [-3.852, 7.925, -6.961], [-0.144, -0.053, -7.048], [-0.061, 3.984, -7.084], [-1.911, 8.028, -5.681], [-6.002, 7.998, -5.774], [1.933, 3.986, -5.717], [-1.969, 4.002, -5.666], [-2.001, 6.003, -4.164], [-6.003, 6.003, -4.164], [2.001, 2.001, -4.164], [2.001, 6.003, -4.164], [0.0, 6.003, -2.616], [-4.002, 6.003, -2.616], [-4.002, 10.005, -2.616], [0.0, 2.001, -2.616], [0.0, 8.004, -1.308], [-4.002, 8.004, -1.308], [0.0, 0.0, -1.308], [0.0, 4.002, -1.308], [-2.001, 8.004, 0.0], [-6.003, 8.004, 0.0], [2.001, 4.002, 0.0], [-2.001, 4.002, 0.0], [-2.001, 6.003, 1.549], [-6.003, 6.003, 1.549], [2.001, 2.001, 1.549], [2.001, 6.003, 1.549], [0.0, 6.003, 3.098], [-4.002, 6.003, 3.098], [-4.002, 10.005, 3.098], [0.0, 2.001, 3.098], [0.0, 8.004, 4.406], [-4.002, 8.004, 4.406], [0.0, 0.0, 4.406], [0.0, 4.002, 4.406], [-1.999, 7.98, 5.684], [-6.004, 8.028, 5.752], [2.001, 3.991, 5.687], [-1.998, 4.005, 5.764], [-2.034, 9.956, 7.221], [1.991, 5.939, 7.268], [1.992, 2.065, 7.315], [-1.972, 6.049, 7.313], [-4.052, 6.05, 8.786], [-3.968, 10.041, 8.896], [-0.041, 2.053, 8.873], [0.047, 6.0, 8.946], [-4.729, 8.025, 9.944], [-7.371, 8.078, 10.013], [-3.404, 4.117, 9.984], [-0.843, 4.022, 10.046], [1.597, 5.718, 11.65], [-2.155, 9.776, 11.863], [-5.935, 9.8, 12.358], [-4.059, 7.695, 12.217], [-0.232, 7.806, 12.226], [3.846, 3.916, 12.339], [-0.154, 3.666, 12.33], [-2.177, 5.72, 12.961], [-3.213, 3.03, 14.196], [-5.397, 7.232, 14.256], [-3.203, 8.484, 14.307], [-0.572, 1.881, 14.566], [-3.911, 10.908, 14.543], [-4.705, 4.93, 14.456], [0.263, 4.696, 14.477], [-5.614, 9.332, 15.033], [-1.378, 6.786, 15.38], [1.936, 3.457, 15.939], [-2.209, 9.868, 16.104], [-2.122, 4.528, 15.868], [-0.356, 3.22, 17.04], [-4.469, 9.911, 17.022], [-4.447, 4.444, 16.968], [0.798, 5.876, 16.984], [-7.184, 8.456, 17.207], [-3.614, 7.177, 16.923], [1.914, 3.17, 19.073], [-2.15, 9.754, 19.175], [-2.245, 4.511, 19.032], [-0.937, 1.925, 19.142], [-4.925, 8.626, 19.173], [-1.001, 7.172, 18.997], [0.706, 5.687, 19.93], [-7.189, 8.495, 20.118], [-3.282, 7.111, 19.975], [-0.21, 3.607, 20.985], [-4.093, 10.315, 21.21], [-4.13, 5.115, 21.253], [-2.6, 3.346, 21.756], [1.527, 2.241, 22.069], [-2.363, 8.947, 22.174], [-1.351, 6.289, 21.868], [2.767, 4.735, 22.003], [-5.177, 7.724, 22.17]]}}], "notes_on_the_results": {"notes": ["in cell 1 the two interfaces together are rich in the semiconductor's anions, as the search could choose among a face's endings and add atoms; a real contact with fewer to draw on could have another barrier", "at electron barriers under 0.15 eV the Fermi level is inside r²SCAN's own conduction band, whose electrons may hold the barrier up", "in its cell the two crystals have mixed, so the interface isn't abrupt: the barrier there is that of the mixed layer found, and not of the contact's own crystal and face, and the interface energy includes the heat of that reaction, as far as this thin cell and short search let it go", "the search could add or remove atoms at the chemical potentials given, as if from a reservoir, and the interface energy includes what that gained; had the two crystals been their only source, with pure elements left over or the alloy's proportions shifted, the same cells would give −0.85 J/m², or less if those elements reacted in turn", "along (001) this ordered alloy is a stack of pure planes, and the search tried only three of each face's four endings, so which parent compound's layer meets the contact, and a surplus of up to a plane, may come from that limit or from only a slight preference"]}, "run_times": ["structure search with the learned potential PET-MAD (123 atoms): 604 s on 16 vCPUs (AMD EPYC).", "r²SCAN relaxation of a contact's cell in our DFT code (123 atoms): 134 s on 16 vCPUs (Intel Xeon).", "r²SCAN single point of a contact's cell in our DFT code (123 atoms): 241 s on 16 vCPUs (Intel Xeon).", "r²SCAN single point of the bulk semiconductor in our DFT code (4 atoms): 4 s on 16 vCPUs (AMD EPYC).", "r²SCAN single points of the bulk references in our DFT code, 6 runs (1 to 6 atoms): 4 to 14 s each on 8 vCPUs (AMD EPYC, Intel Xeon).", "r²SCAN single points of the bulk references in our DFT code (2 atoms): 5 s on 16 vCPUs (AMD EPYC)."]}